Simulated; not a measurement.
{"formula": "Rb2ZrF6", "space_group": "P-3m1", "property": "core-level shift in X-ray photoemission", "of": {"line": "F 1s", "reference": "LiF, in space group 225"}, "method": {"name": "r²SCAN without spin–orbit coupling, with a core electron taken out of one atom in a supercell of 54 atoms, and the valence electrons relaxed (ΔSCF). Our own script subtracts the reference crystal's result", "program": "VASP 6.6.1, with our DFT code and pydefect 0.10.1 for a charged supercell's images", "known_error": "We have set no line of F against a measurement. Counted from the valence band's top, O's line in four ionic oxides came out 1.1 to 1.4 eV too high in our tests, and any such error in the reference's line makes this shift too low, unless this crystal shares it."}, "notes": ["The hole leaves the supercell charged. The screening part includes a correction of +0.98 eV for its periodic images, with the electrons' permittivity of 2.1 to 2.2 that our DFT code gives in r²SCAN.", "Counted from the valence band's top, as the known error's measurements of such crystals are too, a shift tells as much of that top as of the atom's charge. Counted from the Fermi level, as most spectra are, the line would lie higher by up to that top's real distance from the conduction band. The top is r²SCAN's, whose error differs between kinds of state, so a small shift between two crystals with unlike tops may be the functional's.", "The reference is counted from its valence band's top, so the shift is higher than it would be from its Fermi level, by up to its gap. The reference's hole is corrected for its periodic images, and that is subtracted with it.", "A positive shift is a higher binding energy than the reference's. The initial-state part is from the level's depth in the ground state, and the screening part is positive where the hole is screened less well than in the reference. Satellites, vibrations and surfaces are left out.", "The level's depth is from the crystal's own cell, and the screening part from two runs of the supercell with the same settings, with the hole and without. There the hole's atom is a species of its own, and the others may have softer PAW files.", "The reference was calculated at its measured structure.", "The remaining notes are on the crystal's structure and ground state.", "The gap of a halide in r²SCAN is typically 25 to 35% too narrow, by our tests."], "structure": {"cell": {"a": 6.124, "c": 4.766}, "sites": [["Rb", "2d", "1/3", "2/3", 0.3019], ["Zr", "1a", 0, 0, 0], ["F", "6i", 0.1592, 0.8408, 0.7691]], "relaxed_in": "r²SCAN", "starting_structure": "a measured one from the Crystallography Open Database"}, "values": {"binding_energy_shift_eV": -0.72, "initial_state_part_eV": 0.05, "screening_part_eV": -0.77, "counted_from": "the valence band's top", "reference_counted_from": "the valence band's top"}, "ground_state": {"method": "r²SCAN", "program": "our DFT code", "energy_above_hull_meV_per_atom": 0, "magnetic_order": "none"}, "notes_on_the_results": {"notes": ["Only the shift is given, since we have no measured line of the reference to set a scale."]}, "run_times": {"this_property": ["Our DFT code, r²SCAN DFPT permittivity and Born charges with their ground state (9 atoms, 80 k-points, further k-points of its own for the field's response): 11 s on 4 vCPUs (AMD EPYC).", "pydefect, image-charge correction, 2 runs: 2 s each on 4 vCPUs (AMD EPYC).", "Our DFT code, r²SCAN DFPT permittivity and Born charges with their ground state (2 atoms, 8×8×8 k-mesh, further k-points of its own for the field's response): 19 s on 4 vCPUs (Intel Xeon).", "Its runs, timed or not, include those on its reference."]}}